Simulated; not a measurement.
{"formula": "Bi3Al5O12", "space_group": "Ia-3d", "property": "point defect", "of": {"defect": "Pb on Bi's site"}, "method": {"name": "r²SCAN supercell at one k-point, searched from several starting structures in PBEsol, relaxed in VASP, given its energies by single points in our DFT code, corrected for its size, and set against HSE06's band edges", "program": "VASP 6.6.1 for the supercells' structures, with our DFT code for their energies, our DFT code for the band edges and the permittivity, and pydefect 0.10.1 for the correction", "known_error": "Twenty-four acceptors' levels were 0.26 eV from measured ones on average, and mostly too deep, and localised holes were up to 0.8 eV too deep; formation energies were 0.5 eV off for Schottky and Frenkel pairs, nearly all in halides, and a like calculation of neutral oxygen vacancies was 0.8 eV off. All those tests but the oxygen vacancies' had VASP's energies for the supercells, and not our DFT code's. The cells weren't relaxed again in our DFT code, which would usually change the energies only slightly."}, "notes": ["Charges from +1 to −1 were calculated, in a supercell of 80 atoms whose images lie 10.6 Å apart. There, at one mean-value k-point, away from Γ, VASP relaxed nine defect structures with PBEsol, and then, with r²SCAN, the best at each charge that the defect held. A relaxation stops, often at its first step in the second functional, once it is predicted to gain under 4 meV more in the first or 8 meV in the second, and that gain is counted. One that runs out of steps may have up to 50 meV left. The size correction (after Kumagai and Oba) uses a static permittivity of 35.", "Spin–orbit coupling is left out, and could move a level in the 6p shell of Pb by half an eV or more, though hardly one in its 6s shell.", "The remaining notes are on the crystal's structure and ground state.", "With spin–orbit coupling a gap in r²SCAN is usually too narrow, so it needn't be nearer the real one than the gap without."], "caution": "Some of these results are doubtful; see the notes after them.", "values": {"host_band_gap_eV": 4.36, "stable_charges": [1, 0, -1], "transition_levels": [{"charges": "+1/0", "above_valence_band_eV": null, "below_conduction_band_eV": null}, {"charges": "0/-1", "above_valence_band_eV": 1.29, "below_conduction_band_eV": 3.07, "kind": "hole localised at the defect"}], "formation_energy_with_fermi_level_at_valence_band_top_eV": {"+1": -0.24, "0": 0.76, "-1": 2.05}, "formation_energy_with_fermi_level_in_mid_gap_eV": -0.13, "growth_for_these_energies": {"favours_the_defect": "most", "chemical_potentials_from_elements_at_0_K_eV": {"Pb": -1.4, "Bi": -1.56}, "in_equilibrium_with": ["the phases into which the crystal would decompose, in its place", "O₂ gas at 1000 K and 1 bar", "solid Bi₂O₃ from the Materials Project", "solid PbO from the Materials Project"]}, "unpaired_electrons": {"+1": 0, "0": 1, "-1": 0}}, "structure": {"cell": {"a": 12.269}, "sites": [["Bi", "24c", 0.125, 0, 0.25], ["Al", "16a", 0, 0, 0], ["Al", "24d", 0.375, 0, 0.25], ["O", "96h", 0.0343, 0.0464, 0.6468]], "relaxed_in": "r²SCAN", "starting_structure": "a calculated one from the Alexandria database"}, "ground_state": {"method": "r²SCAN", "program": "our DFT code", "energy_above_hull_meV_per_atom": 59, "magnetic_order": "none"}, "notes_on_the_results": {"notes": ["Aligned by the mean electrostatic potential, HSE06's valence-band top lies 0.57 eV below r²SCAN's, and its conduction-band bottom 0.14 eV above r²SCAN's, whose gap is 3.65 eV with the supercell's settings. These values leave out spin–orbit coupling, which narrows the ground state's gap by 0.53 eV. Unless it is said below, a deep level stays put while those edges move, so its depth changes by that edge's shift.", "The formation energies and levels are from single points in our DFT code with r²SCAN, at the same k-point, on the structures that VASP relaxed: the perfect cell's and the defect's at charges of +1, 0 and −1, and also as the trapped hole distorts it. The elements' energies are our DFT code's too, as the chemical potentials are. The structures, the spins, the orbitals that decide which states count and the relaxation that follows a capture are VASP's. So are r²SCAN's own gap and band edges above.", "The level (+1/0) isn't settled, since if the localised hole comes out too deep, it comes out too near the valence band. The crossing (+1/−1) doesn't depend on that, and lies 1.15 eV above the valence-band top. At the level (0/−1) the hole is localised on a single Pb (one with 8 O neighbours). Its energy is taken from the orbital that it empties, in the distorted cell with that orbital filled, since r²SCAN would spread it out, and moves with the valence-band top from r²SCAN to HSE06. In our tests holes that spread this far over their neighbours came out 0.2 to 0.3 eV too deep in a cell of the usual size.", "At a charge of −1, it has 8 O at 2.49 to 2.63 Å, where Bi had 8 O at 2.40 to 2.55 Å. At a charge of +1, it has 8 O at 2.26 to 2.50 Å, where Bi had 8 O at 2.40 to 2.55 Å. At a charge of 0 the defect has the localised hole. 37% of its orbital is on one Pb, with 41% in all on four O nearby. The Pb's 8 bonds to O, of 2.49 to 2.63 Å, shorten by between 0.04 and 0.11 Å.", "These energies put the crystal 59 meV per atom above its competing phases of other formulas, so it is taken as level with them, which narrows the chemical potentials' range or fixes them.", "The following capture's numbers are only for information, and aren't settled, since the carrier is loosely trapped, and in GaN such a one's emission came out 0.8 eV too low. At a charge of 0 the defect can capture an electron from the conduction-band bottom, which frees 3.07 eV. The atoms then move, by 2.1 amu^½ Å in mass-weighted distance, and give 0.94 eV to phonons, so the emission peaks at 2.13 eV. Of that relaxation, 0.38 eV is the correction for the cell's size, mostly for the ions' polarisation beyond it. The motion and its forces are only those within the cell. By the forces that set off that motion, the phonons' mean energy is 65 meV, and so the Huang–Rhys factor is 14. That makes the band 0.58 eV wide at half its height in the cold, and 0.63 eV at 300 K. The two states' parabolas cross 1.2 eV up, which is the classical barrier to capture without light. Any error in HSE06's gap passes into these energies.", "Whether the perfect crystal traps a hole as deeply isn't known.", "These numbers aren't settled, and are only for information. Counted from the valence-band top, the runs put the level (+1/0) at 1.00 eV.", "O₂ is taken as no richer than at 1000 K and 1 bar, and all else is at 0 K. With the Fermi level less than 0.24 eV above the valence-band top, or less than 2.31 eV below the conduction-band bottom, its energy is below zero, so it would form until it had pushed the Fermi level back. No growth is in equilibrium with so unstable a crystal. Its own atoms' chemical potentials are on average 0.06 eV higher than those that are used, and one element's may be many times that, which would shift the formation energies, but not the levels.", "The charge 0 is stable by only 0.14 eV, which is within this method's error, so it may not be stable at all. Only the nearest neighbours are listed, so longer bonds may be left out. In such a compound of Bi, HSE06's gap may be too wide as well as too narrow, and the levels' depths err with it. The edges' error also passes into the formation energies of charged states, and of those with a shallow or localised carrier.", "The remaining notes are on the crystal's structure and ground state.", "The ground state's band edges weren't searched for again with spin–orbit coupling, so its gap with that may be too wide.", "Without spin–orbit coupling, a wide gap in r²SCAN of an oxide of Bi is typically within about 10% of the measured edge of absorption."]}, "run_times": {"this_property": ["Our DFT code, r²SCAN single point (80 atoms, 3×3×3 k-mesh): 10 s on 16 vCPUs (AMD EPYC).", "Our DFT code, HSE06 single point (80 atoms, 2×2×2 k-mesh): 2.2 min on 32 vCPUs (AMD EPYC).", "Our DFT code, r²SCAN single point with band energies (80 atoms, 3×3×3 k-mesh, bands at 4 k-points): 12 s on 16 vCPUs (AMD EPYC).", "Our DFT code, r²SCAN DFPT Γ-point phonons, permittivity and Born charges with their ground state (80 atoms, 3×3×3 k-mesh, further k-points of its own for the field's response): 4.6 min on 16 vCPUs (AMD EPYC).", "pydefect, finite-size charge corrections, 16 runs: 2 to 4 s each on 4 vCPUs, summing to 38 s.", "Our DFT code, r²SCAN single point, 5 runs (80 atoms, 1 k-point): from 19 s (charged cell) to 52 s (spin-polarised) on 4 vCPUs (Intel Xeon), summing to 2.3 min.", "Our DFT code, r²SCAN single point with band energies (80 atoms, 3×3×3 k-mesh, bands at 11 k-points): 2.2 min on 4 vCPUs (Intel Xeon).", "Its runs, timed or not, include those on the perfect crystal, and any on an element, but not those behind its hull of competing phases."]}}